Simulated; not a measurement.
{"series": "NH₃ in amorphous films", "what_changes": "the film", "about": "These values are gathered from the members' own records, and the series may have further members that aren't given here. A pair of members is compared in the methods that have both. The methods disagree on it if two put it in opposite orders, each by more than any stated margin, and it's otherwise too close to tell if one is within that margin. Signs are counted likewise. A percentage is null where the mean size is within the margin. Agreement between methods doesn't show that they're right.", "quantities": [{"quantity": "the energy of solution at the lowest site, above the free gas, in eV", "methods_and_checks": ["Plane-wave PAW DFT in VASP 6.6.1, at Γ, as medians over up to five periodic amorphous cells of about 100 to 150 atoms, each with one whole, neutral molecule or atom of the gas. The cells were quenched by a learned potential, or built by bond switching with an assumed chemistry, and then relaxed by DFT. A learned potential proposed the sites and paths, with N₂ standing in for O₂ and NO, and r²SCAN+rVV10 converged those that decide. The other methods are single points at its structures, and r²SCAN alone lacks long-range dispersion. There is no zero-point or thermal term. Only the whole gas is followed. One that reacts with a film may be held more tightly, or pass through in another form, which these values leave out. r²SCAN+rVV10's medians, with zero-point energy, were compared with measurements by marks that were set beforehand. For He, Ne, H₂, O₂, Ar and N₂ in plain, melt-quenched amorphous SiO₂ they're 0.07 eV from silica glass's heats of solution on average, and five bind too strongly. That passes the mark of 0.1 eV, but is 64% of their mean size, so it shows little more than that they're small. SiO₂ of ordinary density that was built by bond switching does the same. No other member was checked."], "members": [{"member": "amorphous As₂Se₃", "note": "In 5 of 5 cells, r²SCAN+rVV10 gives -0.56, -0.54, -0.74, -0.80 and -0.60. Doubts: the film settled round the gas.", "PBE0-D3(BJ)": -0.64}, {"member": "amorphous GeO₂", "r²SCAN+rVV10": -1.36, "PBE0-D3(BJ)": -1.24}, {"member": "amorphous GeSe₂", "note": "Doubts: the film settled round the gas.", "r²SCAN+rVV10": -0.67, "rev-vdW-DF2": -0.64}, {"member": "amorphous GeS₂", "PBE0-D3(BJ)": -1.31}, {"member": "amorphous SiBCN with 8% H", "note": "In 5 of 5 cells, r²SCAN+rVV10 gives -1.88, -1.41, -1.05, -1.22 and -2.51. Doubts: the gas sometimes reacted with the film in the learned potential; the film settled round the gas.", "r²SCAN+rVV10": -1.41, "rev-vdW-DF2": -1.32, "PBE0-D3(BJ)": -1.44}, {"member": "amorphous SiOCN with 11% H", "note": "In 5 of 5 cells, r²SCAN+rVV10 gives -0.74, -0.65, -0.89, -0.65 and -0.80."}, {"member": "amorphous SiO₂", "note": "In 5 of 5 cells, r²SCAN+rVV10 gives -0.74, -0.56, -0.64, -0.81 and -0.75.", "r²SCAN": -0.52}, {"member": "amorphous SiO₂ of low density", "note": "In 5 of 5 cells, r²SCAN+rVV10 gives -0.68, -1.00, -0.82, -0.77 and -0.72.", "r²SCAN": -0.55}, {"member": "amorphous SiO₂ of ordinary density, built by bond switching", "note": "In 5 of 5 cells, r²SCAN+rVV10 gives -0.65, -0.82, -0.62, -0.84 and -0.95."}, {"member": "amorphous SiO₂ with one OH group to six Si", "note": "In 5 of 5 cells, r²SCAN+rVV10 gives -0.87, -0.84, -0.92, -0.74 and -0.79.", "r²SCAN": -0.64}, {"member": "amorphous SiOₓ with x = 1.5", "note": "In 5 of 5 cells, r²SCAN+rVV10 gives -0.68, -0.69, -0.69, -0.66 and -0.76.", "PBE0-D3(BJ)": -0.67}, {"member": "amorphous SiOₓ with x = 1.75", "note": "In 5 of 5 cells, r²SCAN+rVV10 gives -0.74, -0.65, -0.69, -0.71 and -0.69.", "rev-vdW-DF2": -0.67}, {"member": "amorphous Si₄O₅N₂", "PBE0-D3(BJ)": -1.03}, {"member": "amorphous TiSi₂O₆", "note": "Doubts: the film settled round the gas."}, {"member": "amorphous silicon oxycarbide with 9% C and no H", "note": "Doubts: the gas sometimes reacted with the film in the learned potential.", "r²SCAN+rVV10": -1.1, "r²SCAN": -0.86}, {"member": "amorphous sp²-bonded BN", "note": "Doubts: the gas sometimes reacted with the film in the learned potential; the film settled round the gas.", "r²SCAN+rVV10": -1.56, "rev-vdW-DF2": -1.64, "PBE0-D3(BJ)": -1.57}, {"member": "borophosphosilicate glass with three B and two P to 14 Si", "note": "Doubts: a relaxation is unfinished."}, {"member": "borosilicate glass with four B to 15 Si"}, {"member": "densified amorphous SiO₂", "note": "In 5 of 5 cells, r²SCAN+rVV10 gives -0.63, -0.61, -0.62, -0.61 and -0.79.", "rev-vdW-DF2": -0.5}, {"member": "fluorosilicate glass (SiOF) with 7% F", "note": "In 5 of 5 cells, r²SCAN+rVV10 gives -0.55, -0.47, -0.61, -0.63 and -0.67."}, {"member": "hydrogenated amorphous carbon (a-C:H) with 36% H", "note": "In 5 of 5 cells, r²SCAN+rVV10 gives -0.39, -0.52, -0.48, -0.11 and -0.58. Doubts: the gas sometimes reacted with the film in the learned potential.", "rev-vdW-DF2": -0.44, "PBE0-D3(BJ)": -0.41}, {"member": "hydrogenated amorphous silicon carbide (SiC:H) with 42% H", "note": "In 5 of 5 cells, r²SCAN+rVV10 gives -0.27, -0.04, -0.37, -0.50 and -0.41.", "r²SCAN": -0.13}, {"member": "hydrogenated amorphous silicon carbonitride (SiCN:H) with 21% H", "note": "In 5 of 5 cells, r²SCAN+rVV10 gives -0.59, -0.67, -0.73, -0.88 and -1.81. Doubts: the gas sometimes reacted with the film in the learned potential; the film settled round the gas."}, {"member": "hydrogenated amorphous silicon carbonitride (SiCN:H) with 39% H", "r²SCAN+rVV10": -0.58}, {"member": "hydrogenated amorphous silicon nitride (SiN:H) with 20% H", "note": "Doubts: the gas sometimes reacted with the film in the learned potential; the film settled round the gas.", "r²SCAN": -0.52}, {"member": "hydrogenated amorphous silicon, with 10% H", "note": "Doubts: the film settled round the gas.", "PBE0-D3(BJ)": -1.34, "r²SCAN": -0.97}, {"member": "organosilicate glass (SiCOH) with CH₂ as a quarter of its bridges", "note": "In 5 of 5 cells, r²SCAN+rVV10 gives -0.51, -0.48, -0.44, -0.49 and -0.52.", "PBE0-D3(BJ)": -0.5}, {"member": "organosilicate glass (SiCOH) with one methyl group to each Si", "note": "In 5 of 5 cells, r²SCAN+rVV10 gives -0.47, -0.38, -0.43, -0.38 and -0.43."}, {"member": "organosilicate glass (SiCOH) with one methyl group to three Si", "note": "In 5 of 5 cells, r²SCAN+rVV10 gives -0.46, -0.38, -0.44, -0.54 and -0.45.", "rev-vdW-DF2": -0.41, "r²SCAN": -0.26}, {"member": "organosilicate glass (SiCOH) with two methyl groups to three Si", "note": "In 5 of 5 cells, r²SCAN+rVV10 gives -0.39, -0.45, -0.41, -0.36 and -0.51.", "r²SCAN+rVV10": -0.41}, {"member": "phosphosilicate glass with one P to eight Si", "note": "In 5 of 5 cells, r²SCAN+rVV10 gives -0.78, -0.70, -0.75, -0.93 and -0.79."}, {"member": "porous organosilicate glass (SiCOH) with two methyl groups to three Si", "note": "In 5 of 5 cells, r²SCAN+rVV10 gives -0.38, -0.44, -0.38, -0.35 and -0.41."}, {"member": "silicon-rich hydrogenated amorphous silicon nitride (SiN:H) with 13% H", "note": "In 5 of 5 cells, r²SCAN+rVV10 gives -0.96, -0.59, -0.62, 1.79 and -0.48. Doubts: the gas sometimes reacted with the film in DFT.", "r²SCAN+rVV10": -0.59, "PBE0-D3(BJ)": -0.65}]}, {"quantity": "the barrier to permeation, which is the highest energy on the lowest endless path minus the free gas's, in eV", "methods_and_checks": ["Plane-wave PAW DFT in VASP 6.6.1, at Γ, as medians over up to five periodic amorphous cells of about 100 to 150 atoms, each with one whole, neutral molecule or atom of the gas. The cells were quenched by a learned potential, or built by bond switching with an assumed chemistry, and then relaxed by DFT. A learned potential proposed the sites and paths, with N₂ standing in for O₂ and NO, and r²SCAN+rVV10 converged those that decide. The other methods are single points at its structures, and r²SCAN alone lacks long-range dispersion. There is no zero-point or thermal term. Only the whole gas is followed. One that reacts with a film may be held more tightly, or pass through in another form, which these values leave out. r²SCAN+rVV10's medians, with zero-point energy, were compared with measurements by marks that were set beforehand. Plain, melt-quenched amorphous SiO₂ passes, against silica glass. For He, Ne, H₂, O₂, Ar and N₂ the barriers to diffusion are off by 0.11 eV (14%) on average, and the permeabilities, at 200 to 1,000 °C, by a factor of 5. With Kr too, the permeabilities' activation energies are off by 0.16 eV (19%). Ar's barriers are too high, and O₂'s and N₂'s too low. SiO₂ of ordinary density that was built by bond switching is too open: its permeabilities are about 30 times too high, and their activation energies just miss their mark of 25%. A looser set of four barriers to diffusion, whose real films may differ from these cells, is off by 44%, and misses its mark of 35%. He's in amorphous ZrSiO₄ is within 1%, and water's is too low by under 10% in SiO₂ and by about a quarter in porous SiCOH, but H₂'s in hydrogenated carbon is six times too high. Against membranes that probably have pores or defects, with no mark, the activation energies of He and H₂ in SiC:H are six to eight times too high, and in the most methylated SiCOH, He's is about 20% too high and CO₂'s a third of the measured one. So a deposited film may pass a gas far more easily than these cells do. No other member was checked."], "members": [{"member": "amorphous As₂Se₃", "note": "In 5 of 5 cells, r²SCAN+rVV10 gives 0.57, 0.35, 0.42, 0.39 and 0.12. Doubts: a cell's value may be too low; a lower path may have been missed; the film settled round the gas.", "PBE0-D3(BJ)": 0.32, "r²SCAN": 0.64}, {"member": "amorphous GeO₂", "note": "In 5 of 5 cells, r²SCAN+rVV10 gives -0.09, -0.29, 0.15, 0.09 and 0.16. Doubts: a lower path may have been missed.", "PBE0-D3(BJ)": 0.26}, {"member": "amorphous GeSe₂", "note": "In 5 of 5 cells, r²SCAN+rVV10 gives 0.30, 0.25, 0.16, 0.30 and 0.01. Doubts: a lower path may have been missed; the film settled round the gas; a cell's value may be too low."}, {"member": "amorphous GeS₂", "note": "In 5 of 5 cells, r²SCAN+rVV10 gives -0.03, 0.39, 0.07, -0.18 and -0.06. Doubts: a cell's value may be too low; a lower path may have been missed; a cell's value is only a lower bound.", "rev-vdW-DF2": 0.0}, {"member": "amorphous SiBCN with 8% H", "note": "In 5 of 5 cells, r²SCAN+rVV10 gives 0.53, 0.14, 1.58, 2.39 and 0.60. Doubts: the gas sometimes reacted with the film in the learned potential; a lower path may have been missed; a cell's highest top wasn't reached; the film settled round the gas.", "rev-vdW-DF2": 0.71, "r²SCAN": 0.87}, {"member": "amorphous SiOCN with 11% H", "note": "In 5 of 5 cells, r²SCAN+rVV10 gives 0.15, 0.51, 0.39, -0.27 and 0.99."}, {"member": "amorphous SiO₂", "note": "In 5 of 5 cells, r²SCAN+rVV10 gives 0.04, 0.20, 0.15, -0.05 and 0.43. Doubts: a lower path may have been missed.", "rev-vdW-DF2": 0.17}, {"member": "amorphous SiO₂ of low density", "note": "In 5 of 5 cells, r²SCAN+rVV10 gives -0.16, -0.22, -0.17, 0.18 and -0.23. Doubts: a relaxation failed; a lower path may have been missed; a cell's value may be too low.", "r²SCAN+rVV10": -0.17}, {"member": "amorphous SiO₂ of ordinary density, built by bond switching", "note": "In 5 of 5 cells, r²SCAN+rVV10 gives 0.05, 0.27, 0.36, 0.48 and 0.45. Doubts: a lower path may have been missed."}, {"member": "amorphous SiO₂ with one OH group to six Si", "note": "In 5 of 5 cells, r²SCAN+rVV10 gives 0.47, -0.11, 0.33, 0.19 and 0.23. Doubts: a relaxation failed; a cell's highest top wasn't reached; a cell's value is only a lower bound; a lower path may have been missed; a cell's value may be too low.", "PBE0-D3(BJ)": 0.26}, {"member": "amorphous SiOₓ with x = 1.5", "note": "In 5 of 5 cells, r²SCAN+rVV10 gives 0.84, 0.56, 0.66, 0.80 and -0.02. Doubts: the gas sometimes reacted with the film in DFT; a lower path may have been missed; a cell's value may be too low.", "r²SCAN": 0.92}, {"member": "amorphous SiOₓ with x = 1.75", "note": "In 5 of 5 cells, r²SCAN+rVV10 gives 0.49, 0.23, 0.42, 0.29 and 0.60. Doubts: a lower path may have been missed."}, {"member": "amorphous Si₄O₅N₂", "note": "In 5 of 5 cells, r²SCAN+rVV10 gives 0.91, 1.48, 0.57, 1.00 and 0.27. Doubts: a lower path may have been missed; a cell's value may be too low."}, {"member": "amorphous TiSi₂O₆", "note": "In 5 of 5 cells, r²SCAN+rVV10 gives 0.29, 0.03, 0.32, 0.31 and 0.66. Doubts: a cell's value may be too low; a lower path may have been missed; the film settled round the gas.", "r²SCAN+rVV10": 0.31}, {"member": "amorphous silicon oxycarbide with 9% C and no H", "note": "In 5 of 5 cells, r²SCAN+rVV10 gives 1.76, -0.25, 0.23, 0.38 and -0.04. Doubts: the gas sometimes reacted with the film in the learned potential; a lower path may have been missed.", "PBE0-D3(BJ)": 0.26}, {"member": "amorphous sp²-bonded BN", "note": "In 5 of 5 cells, r²SCAN+rVV10 gives 2.38, 1.40, 2.99, 3.12 and 0.46. Doubts: the gas sometimes reacted with the film in the learned potential; a lower path may have been missed; a cell's value is only a lower bound; a cell's value may be too low; the film settled round the gas.", "r²SCAN+rVV10": 2.38, "rev-vdW-DF2": 2.34, "PBE0-D3(BJ)": 2.34, "r²SCAN": 2.69}, {"member": "borophosphosilicate glass with three B and two P to 14 Si", "note": "In 5 of 5 cells, r²SCAN+rVV10 gives 0.30, 0.56, 0.54, 0.36 and 0.08. Doubts: a lower path may have been missed; a relaxation is unfinished; a cell's value is only a lower bound.", "rev-vdW-DF2": 0.44}, {"member": "borosilicate glass with four B to 15 Si", "note": "In 5 of 5 cells, r²SCAN+rVV10 gives -0.09, 0.54, 0.83, 0.36 and 0.63. Doubts: a lower path may have been missed.", "rev-vdW-DF2": 0.64}, {"member": "densified amorphous SiO₂", "note": "In 5 of 5 cells, r²SCAN+rVV10 gives 1.73, 0.79, 0.93, 0.68 and 0.93. Doubts: a lower path may have been missed; a cell's value may be too low.", "r²SCAN": 1.21}, {"member": "fluorosilicate glass (SiOF) with 7% F", "note": "In 5 of 5 cells, r²SCAN+rVV10 gives 0.19, 0.22, 0.45, 0.09 and -0.04. Doubts: a lower path may have been missed."}, {"member": "hydrogenated amorphous carbon (a-C:H) with 36% H", "note": "Doubts: the gas sometimes reacted with the film in the learned potential.", "r²SCAN+rVV10": 1.53, "rev-vdW-DF2": 1.63, "PBE0-D3(BJ)": 1.51, "r²SCAN": 1.81}, {"member": "hydrogenated amorphous silicon carbide (SiC:H) with 42% H", "note": "Doubts: a lower path may have been missed.", "rev-vdW-DF2": 1.32, "PBE0-D3(BJ)": 1.12, "r²SCAN": 1.49}, {"member": "hydrogenated amorphous silicon carbonitride (SiCN:H) with 21% H", "note": "Doubts: the gas sometimes reacted with the film in the learned potential; a cell's value may be too low; a lower path may have been missed; the film settled round the gas.", "r²SCAN+rVV10": 1.86, "rev-vdW-DF2": 2.02, "PBE0-D3(BJ)": 1.71, "r²SCAN": 2.13}, {"member": "hydrogenated amorphous silicon carbonitride (SiCN:H) with 39% H", "note": "Doubts: a lower path may have been missed.", "PBE0-D3(BJ)": 0.17}, {"member": "hydrogenated amorphous silicon nitride (SiN:H) with 20% H", "note": "In 5 of 5 cells, r²SCAN+rVV10 gives 1.74, 2.59, 1.76, 1.59 and 0.94. Doubts: the gas sometimes reacted with the film in the learned potential; a lower path may have been missed; the film settled round the gas.", "r²SCAN+rVV10": 1.74, "rev-vdW-DF2": 1.77, "PBE0-D3(BJ)": 1.57, "r²SCAN": 2.02}, {"member": "hydrogenated amorphous silicon, with 10% H", "note": "Doubts: the gas sometimes reacted with the film in DFT; a lower path may have been missed; a cell's value is only a lower bound; a relaxation failed; another electronic state may be lower; the film settled round the gas.", "r²SCAN+rVV10": 2.62, "rev-vdW-DF2": 2.5, "PBE0-D3(BJ)": 2.54, "r²SCAN": 2.87}, {"member": "organosilicate glass (SiCOH) with CH₂ as a quarter of its bridges", "note": "In 5 of 5 cells, r²SCAN+rVV10 gives 0.63, 0.27, 0.02, 0.12 and 0.73. Doubts: a lower path may have been missed; a relaxation failed."}, {"member": "organosilicate glass (SiCOH) with one methyl group to each Si", "note": "In 5 of 5 cells, r²SCAN+rVV10 gives 0.00, 0.23, -0.03, -0.03 and -0.04. Doubts: a relaxation failed; a cell's highest top wasn't reached; a lower path may have been missed; a cell's value may be too low.", "PBE0-D3(BJ)": 0.0}, {"member": "organosilicate glass (SiCOH) with one methyl group to three Si", "note": "In 5 of 5 cells, r²SCAN+rVV10 gives 0.08, -0.09, 0.33, 0.23 and 0.29. Doubts: a relaxation failed; a lower path may have been missed.", "PBE0-D3(BJ)": 0.32}, {"member": "organosilicate glass (SiCOH) with two methyl groups to three Si", "note": "In 5 of 5 cells, r²SCAN+rVV10 gives 0.39, -0.11, -0.06, -0.19 and 0.10. Doubts: a lower path may have been missed; a relaxation failed; a cell's highest top wasn't reached.", "r²SCAN": 0.13}, {"member": "phosphosilicate glass with one P to eight Si", "note": "In 5 of 5 cells, r²SCAN+rVV10 gives 0.51, 0.08, 0.34, 0.08 and 0.12. Doubts: a lower path may have been missed.", "PBE0-D3(BJ)": 0.17}, {"member": "porous organosilicate glass (SiCOH) with two methyl groups to three Si", "note": "In 5 of 5 cells, r²SCAN+rVV10 gives -0.16, -0.24, -0.22, -0.16 and -0.27. Doubts: a relaxation failed; a cell's value may be too low; a lower path may have been missed."}, {"member": "silicon-rich hydrogenated amorphous silicon nitride (SiN:H) with 13% H", "note": "In 5 of 5 cells, r²SCAN+rVV10 gives 3.23, 4.38, 3.18, 3.32 and 1.80. Doubts: the gas sometimes reacted with the film in DFT; a lower path may have been missed; in DFT the gas reacts on its path; a cell's value may be too low.", "r²SCAN+rVV10": 3.23, "rev-vdW-DF2": 3.37, "PBE0-D3(BJ)": 2.91, "r²SCAN": 3.47}]}, {"quantity": "the barrier to diffusion, which is the highest energy on the lowest endless path minus the lowest site's, in eV", "methods_and_checks": ["Plane-wave PAW DFT in VASP 6.6.1, at Γ, as medians over up to five periodic amorphous cells of about 100 to 150 atoms, each with one whole, neutral molecule or atom of the gas. The cells were quenched by a learned potential, or built by bond switching with an assumed chemistry, and then relaxed by DFT. A learned potential proposed the sites and paths, with N₂ standing in for O₂ and NO, and r²SCAN+rVV10 converged those that decide. The other methods are single points at its structures, and r²SCAN alone lacks long-range dispersion. There is no zero-point or thermal term. Only the whole gas is followed. One that reacts with a film may be held more tightly, or pass through in another form, which these values leave out. r²SCAN+rVV10's medians, with zero-point energy, were compared with measurements by marks that were set beforehand. Plain, melt-quenched amorphous SiO₂ passes, against silica glass. For He, Ne, H₂, O₂, Ar and N₂ the barriers to diffusion are off by 0.11 eV (14%) on average, and the permeabilities, at 200 to 1,000 °C, by a factor of 5. With Kr too, the permeabilities' activation energies are off by 0.16 eV (19%). Ar's barriers are too high, and O₂'s and N₂'s too low. SiO₂ of ordinary density that was built by bond switching is too open: its permeabilities are about 30 times too high, and their activation energies just miss their mark of 25%. A looser set of four barriers to diffusion, whose real films may differ from these cells, is off by 44%, and misses its mark of 35%. He's in amorphous ZrSiO₄ is within 1%, and water's is too low by under 10% in SiO₂ and by about a quarter in porous SiCOH, but H₂'s in hydrogenated carbon is six times too high. Against membranes that probably have pores or defects, with no mark, the activation energies of He and H₂ in SiC:H are six to eight times too high, and in the most methylated SiCOH, He's is about 20% too high and CO₂'s a third of the measured one. So a deposited film may pass a gas far more easily than these cells do. No other member was checked."], "members": [{"member": "amorphous As₂Se₃", "note": "Doubts: a cell's value may be too low; a lower path may have been missed; the film settled round the gas.", "rev-vdW-DF2": 0.87, "r²SCAN": 1.12}, {"member": "amorphous GeO₂", "note": "Doubts: a lower path may have been missed.", "r²SCAN+rVV10": 1.37, "rev-vdW-DF2": 1.42, "PBE0-D3(BJ)": 1.38, "r²SCAN": 1.39}, {"member": "amorphous GeSe₂", "note": "Doubts: a lower path may have been missed; the film settled round the gas; a cell's value may be too low."}, {"member": "amorphous GeS₂", "note": "Doubts: a cell's value may be too low; a lower path may have been missed; a cell's value is only a lower bound.", "r²SCAN": 1.1}, {"member": "amorphous SiBCN with 8% H", "note": "In 5 of 5 cells, r²SCAN+rVV10 gives 2.41, 1.54, 2.63, 3.61 and 3.11. Doubts: the gas sometimes reacted with the film in the learned potential; a lower path may have been missed; a cell's highest top wasn't reached; the film settled round the gas.", "r²SCAN+rVV10": 2.63, "rev-vdW-DF2": 2.69, "PBE0-D3(BJ)": 2.71, "r²SCAN": 2.63}, {"member": "amorphous SiOCN with 11% H", "r²SCAN": 1.21}, {"member": "amorphous SiO₂", "note": "Doubts: a lower path may have been missed.", "rev-vdW-DF2": 0.86, "PBE0-D3(BJ)": 0.81}, {"member": "amorphous SiO₂ of low density", "note": "In 5 of 5 cells, r²SCAN+rVV10 gives 0.52, 0.78, 0.65, 0.95 and 0.50. Doubts: a relaxation failed; a lower path may have been missed; a cell's value may be too low.", "r²SCAN+rVV10": 0.65, "rev-vdW-DF2": 0.64, "PBE0-D3(BJ)": 0.67}, {"member": "amorphous SiO₂ of ordinary density, built by bond switching", "note": "Doubts: a lower path may have been missed.", "rev-vdW-DF2": 1.12, "r²SCAN": 1.1}, {"member": "amorphous SiO₂ with one OH group to six Si", "note": "Doubts: a relaxation failed; a cell's highest top wasn't reached; a cell's value is only a lower bound; a lower path may have been missed; a cell's value may be too low.", "r²SCAN": 1.03}, {"member": "amorphous SiOₓ with x = 1.5", "note": "Doubts: the gas sometimes reacted with the film in DFT; a lower path may have been missed; a cell's value may be too low.", "r²SCAN+rVV10": 1.35, "rev-vdW-DF2": 1.35, "PBE0-D3(BJ)": 1.4, "r²SCAN": 1.38}, {"member": "amorphous SiOₓ with x = 1.75", "note": "Doubts: a lower path may have been missed.", "r²SCAN": 1.1}, {"member": "amorphous Si₄O₅N₂", "note": "In 5 of 5 cells, r²SCAN+rVV10 gives 1.89, 2.34, 2.58, 2.09 and 1.48. Doubts: a lower path may have been missed; a cell's value may be too low.", "r²SCAN+rVV10": 2.09, "rev-vdW-DF2": 2.18, "PBE0-D3(BJ)": 2.03, "r²SCAN": 2.1}, {"member": "amorphous TiSi₂O₆", "note": "Doubts: a cell's value may be too low; a lower path may have been missed; the film settled round the gas.", "r²SCAN+rVV10": 1.41, "rev-vdW-DF2": 1.47, "PBE0-D3(BJ)": 1.36, "r²SCAN": 1.39}, {"member": "amorphous silicon oxycarbide with 9% C and no H", "note": "Doubts: the gas sometimes reacted with the film in the learned potential; a lower path may have been missed.", "r²SCAN+rVV10": 1.52, "rev-vdW-DF2": 1.66, "PBE0-D3(BJ)": 1.53, "r²SCAN": 1.55}, {"member": "amorphous sp²-bonded BN", "note": "In 5 of 5 cells, r²SCAN+rVV10 gives 5.26, 2.66, 4.43, 4.68 and 3.70. Doubts: the gas sometimes reacted with the film in the learned potential; a lower path may have been missed; a cell's value is only a lower bound; a cell's value may be too low; the film settled round the gas.", "r²SCAN+rVV10": 4.43, "rev-vdW-DF2": 4.26, "PBE0-D3(BJ)": 4.24, "r²SCAN": 4.44}, {"member": "borophosphosilicate glass with three B and two P to 14 Si", "note": "Doubts: a lower path may have been missed; a relaxation is unfinished; a cell's value is only a lower bound.", "r²SCAN+rVV10": 1.52, "rev-vdW-DF2": 1.57, "PBE0-D3(BJ)": 1.62, "r²SCAN": 1.55}, {"member": "borosilicate glass with four B to 15 Si", "note": "In 5 of 5 cells, r²SCAN+rVV10 gives 0.96, 1.59, 1.89, 1.60 and 1.71. Doubts: a lower path may have been missed.", "r²SCAN+rVV10": 1.6, "rev-vdW-DF2": 1.67, "PBE0-D3(BJ)": 1.69, "r²SCAN": 1.61}, {"member": "densified amorphous SiO₂", "note": "Doubts: a lower path may have been missed; a cell's value may be too low.", "r²SCAN+rVV10": 1.54, "rev-vdW-DF2": 1.55, "PBE0-D3(BJ)": 1.55, "r²SCAN": 1.56}, {"member": "fluorosilicate glass (SiOF) with 7% F", "note": "Doubts: a lower path may have been missed."}, {"member": "hydrogenated amorphous carbon (a-C:H) with 36% H", "note": "In 5 of 5 cells, r²SCAN+rVV10 gives 2.19, 1.66, 2.84, 1.64 and 1.88. Doubts: the gas sometimes reacted with the film in the learned potential.", "r²SCAN+rVV10": 1.88, "rev-vdW-DF2": 1.97, "PBE0-D3(BJ)": 1.78, "r²SCAN": 1.88}, {"member": "hydrogenated amorphous silicon carbide (SiC:H) with 42% H", "note": "Doubts: a lower path may have been missed.", "r²SCAN+rVV10": 1.74, "rev-vdW-DF2": 1.82, "PBE0-D3(BJ)": 1.6, "r²SCAN": 1.76}, {"member": "hydrogenated amorphous silicon carbonitride (SiCN:H) with 21% H", "note": "In 5 of 5 cells, r²SCAN+rVV10 gives 2.45, 3.19, 1.98, 3.47 and 2.21. Doubts: the gas sometimes reacted with the film in the learned potential; a cell's value may be too low; a lower path may have been missed; the film settled round the gas.", "r²SCAN+rVV10": 2.45, "rev-vdW-DF2": 2.46, "PBE0-D3(BJ)": 2.28, "r²SCAN": 2.45}, {"member": "hydrogenated amorphous silicon carbonitride (SiCN:H) with 39% H", "note": "In 5 of 5 cells, r²SCAN+rVV10 gives 0.43, 0.90, 0.82, 1.38 and 1.75. Doubts: a lower path may have been missed.", "PBE0-D3(BJ)": 0.86}, {"member": "hydrogenated amorphous silicon nitride (SiN:H) with 20% H", "note": "In 5 of 5 cells, r²SCAN+rVV10 gives 2.92, 3.21, 2.58, 2.41 and 1.71. Doubts: the gas sometimes reacted with the film in the learned potential; a lower path may have been missed; the film settled round the gas.", "r²SCAN+rVV10": 2.58, "rev-vdW-DF2": 2.49, "PBE0-D3(BJ)": 2.58, "r²SCAN": 2.58}, {"member": "hydrogenated amorphous silicon, with 10% H", "note": "In 5 of 5 cells, r²SCAN+rVV10 gives 5.31, 1.70, 3.86, 2.22 and 4.60. Doubts: the gas sometimes reacted with the film in DFT; a lower path may have been missed; a cell's value is only a lower bound; a relaxation failed; another electronic state may be lower; the film settled round the gas.", "r²SCAN+rVV10": 3.86, "rev-vdW-DF2": 3.53, "PBE0-D3(BJ)": 4.0, "r²SCAN": 3.9}, {"member": "organosilicate glass (SiCOH) with CH₂ as a quarter of its bridges", "note": "Doubts: a lower path may have been missed; a relaxation failed."}, {"member": "organosilicate glass (SiCOH) with one methyl group to each Si", "note": "In 5 of 5 cells, r²SCAN+rVV10 gives 0.47, 0.61, 0.40, 0.34 and 0.39. Doubts: a relaxation failed; a cell's highest top wasn't reached; a lower path may have been missed; a cell's value may be too low."}, {"member": "organosilicate glass (SiCOH) with one methyl group to three Si", "note": "In 5 of 5 cells, r²SCAN+rVV10 gives 0.54, 0.29, 0.77, 0.77 and 0.74. Doubts: a relaxation failed; a lower path may have been missed."}, {"member": "organosilicate glass (SiCOH) with two methyl groups to three Si", "note": "In 5 of 5 cells, r²SCAN+rVV10 gives 0.78, 0.34, 0.35, 0.16 and 0.62. Doubts: a lower path may have been missed; a relaxation failed; a cell's highest top wasn't reached."}, {"member": "phosphosilicate glass with one P to eight Si", "note": "Doubts: a lower path may have been missed.", "rev-vdW-DF2": 1.05}, {"member": "porous organosilicate glass (SiCOH) with two methyl groups to three Si", "note": "In 5 of 5 cells, r²SCAN+rVV10 gives 0.22, 0.20, 0.15, 0.19 and 0.14. Doubts: a relaxation failed; a cell's value may be too low; a lower path may have been missed.", "PBE0-D3(BJ)": 0.17, "r²SCAN": 0.17}, {"member": "silicon-rich hydrogenated amorphous silicon nitride (SiN:H) with 13% H", "note": "In 5 of 5 cells, r²SCAN+rVV10 gives 4.19, 4.96, 3.80, 1.53 and 2.28. Doubts: the gas sometimes reacted with the film in DFT; a lower path may have been missed; in DFT the gas reacts on its path; a cell's value may be too low.", "r²SCAN+rVV10": 3.8, "rev-vdW-DF2": 3.84, "PBE0-D3(BJ)": 3.55, "r²SCAN": 3.81}]}]}